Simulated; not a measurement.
{"formula": "Li3Fe2(PO4)3", "space_group": "R-3", "property": "Bader charges", "method": {"name": "r²SCAN+U (U = 2.5 eV on Fe), with Bader's analysis of the density", "program": "our DFT code", "known_error": "In our tests on over 100 crystals, our DFT code's and VASP's mean charges of an element differed by 0.01 e in the median, and by about 0.3 e at most, in perchlorates, where our DFT code's match a calculation with all the electrons."}, "notes": ["Sites are numbered by element in the order of the structure's list, and are given only where an element's atoms differ by 0.05 e or more.", "A Bader charge is not an oxidation state: in a salt it's usually smaller, and in an alloy it also counts how the atoms share the space.", "Our own script averages the atoms' charges, and gives any maximum of the density on a bond between two like atoms of a non-metal or metalloid to those atoms.", "The remaining notes are on the crystal's structure and ground state.", "A real form can lie above another if it is made at high pressure or temperature. DFT can also misrank two forms, as r²SCAN puts rutile above anatase, and hcp Co above bcc.", "In our tests on oxides, the gap in r²SCAN with a U missed measured ones by 0.5 eV on average, and was about as often too wide as too narrow.", "r²SCAN+U can choose the wrong magnetic order, or give one to a crystal that really has none."], "caution": "The crystal's structure or ground state is in some doubt; see the notes after the results.", "values": {"mean_charges_e": {"Li": 0.91, "Fe": 2.06, "P": 3.89, "O": -1.54}, "charges_of_unlike_sites_e": {"Fe1": 2.03, "Fe2": 2.09, "O1": -1.51, "O2": -1.56, "O3": -1.56, "O4": -1.54}, "mean_basin_volumes_Å3": {"Li": 3.2, "Fe": 7.5, "P": 2.8, "O": 15.5}}, "structure": {"cell": {"a": 8.336, "c": 22.517}, "sites": [["Li", "18f", 0.0206, 0.3825, 0.2147], ["Fe", "6c", 0, 0, 0.151], ["Fe", "6c", 0, 0, 0.3537], ["P", "18f", -0.0004, 0.7086, 0.25], ["O", "18f", 0.0031, 0.1981, 0.6932], ["O", "18f", 0.0506, 0.8362, 0.5882], ["O", "18f", 0.0927, 0.8545, 0.1986], ["O", "18f", 0.0973, 0.8655, 0.8974]], "relaxed_in": "r²SCAN+U (U = 2.5 eV on Fe)", "starting_structure": "a measured one from the Crystallography Open Database"}, "ground_state": {"method": "r²SCAN+U", "program": "our DFT code", "energy_above_hull_meV_per_atom": 6, "magnetic_order": "ferrimagnetic"}, "notes_on_the_results": {"notes": ["The basins leave out 3% of the cell, where the density is under 0.001 electrons per bohr³.", "The remaining notes are on the crystal's structure and ground state.", "The crystal lies 6 meV per atom above another structure of this formula, one from the Materials Project in space group P2_1/c.", "Its opposed Fe moments are equal, as in an antiferromagnet, and it counts as ferrimagnetic only because no symmetry relates their sites."]}, "run_times": {"this_property": ["Our DFT code, r²SCAN+U single point with Bader charges (40 atoms, 98 k-points, spin-polarised): 45 s on 16 vCPUs (AMD EPYC)."]}}